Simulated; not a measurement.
{"formula": "Nb12PtIn3", "space_group": "Pmmm", "property": "Bader charges", "method": {"name": "r²SCAN, with Bader's analysis of the density", "program": "our DFT code", "known_error": "In our tests on over 100 crystals, our DFT code's and VASP's mean charges of an element differed by 0.01 e in the median, and by about 0.3 e at most, in perchlorates, where our DFT code's match a calculation with all the electrons."}, "notes": ["Sites are numbered by element in the order of the structure's list, and are given only where an element's atoms differ by 0.05 e or more.", "A Bader charge is not an oxidation state: in a salt it's usually smaller, and in an alloy it also counts how the atoms share the space.", "Our own script averages the atoms' charges, and gives any maximum of the density on a bond between two like atoms of a non-metal or metalloid to those atoms.", "Electrons between the atoms, as in an electride, count as an atom's unless the density has a maximum there.", "The values leave out spin–orbit coupling."], "values": {"mean_charges_e": {"Nb": 0.37, "Pt": -2.02, "In": -0.81}, "charges_of_unlike_sites_e": {"Nb1": 0.47, "Nb2": 0.26, "Nb3": 0.44, "Nb4": 0.32, "Nb5": 0.36}, "mean_basin_volumes_Å3": {"Nb": 17.3, "Pt": 23.4, "In": 20.6}}, "structure": {"cell": {"a": 5.255, "b": 5.254, "c": 10.613}, "sites": [["Nb", "2m", 0, 0.2564, 0], ["Nb", "2n", 0, 0.2438, 0.5], ["Nb", "2s", 0.5, 0, 0.1165], ["Nb", "2s", 0.5, 0, 0.3694], ["Nb", "4x", 0.2553, 0.5, 0.2437], ["Pt", "1f", 0.5, 0.5, 0], ["In", "1h", 0.5, 0.5, 0.5], ["In", "2q", 0, 0, 0.2502]], "relaxed_in": "r²SCAN", "starting_structure": "a calculated one from the Alexandria database"}, "ground_state": {"method": "r²SCAN", "program": "our DFT code", "energy_above_hull_meV_per_atom": 22, "magnetic_order": "none"}, "run_times": {"this_property": ["Our DFT code, r²SCAN single point with Bader charges (16 atoms, 294 k-points): 19 s on 16 vCPUs (AMD EPYC)."]}}